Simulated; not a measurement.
{"formula": "LiNpBr4", "space_group": "Imma", "property": "refractive index and optical absorption", "method": {"name": "r²SCAN+rVV10 by independent particles, moved to HSE06's gap, without excitons, local fields, phonons or spin–orbit coupling", "program": "dft", "known_error": "We have no test on magnets, and in our tests on 54 other crystals with direct gaps over 1.2 eV, it missed the refractive index measured below the gap by 3% on average."}, "notes": ["In a magnet one shift for all transitions is crude, and those within an ion's own shell, which colour many such crystals, are missing. With Np, spin–orbit coupling could lower the edge by anything from almost nothing to about 1.2 eV, and no value from this spectrum is corrected for that. If p, d or f levels of Np form a band edge, spin–orbit coupling mixes them, which can brighten a weak or forbidden transition, though not one that parity forbids, and can shrink the spread between polarisations. r²SCAN+rVV10 misplaces the f levels of Np, so the transitions from or to them are unreliable.", "Spin–orbit coupling, which is left out, splits a partly filled f shell, and may change the gap and this spectrum markedly.", "The onsets share the error of HSE06's gap. We have no test on such magnets, and in our tests on four magnetic dioxides of actinides HSE06 missed the measured gap by 0.3 eV on average.", "The remaining notes are on the crystal's structure and ground state.", "A partly filled 5f shell has several states in r²SCAN, and a calculation can end in one that is up to 0.1 eV per atom above the lowest, with another gap and another ranking of the magnetic orders.", "The ground state's moments on neptunium are the spins alone, without the orbital moments that spin–orbit coupling brings. The real moments on neptunium, and their order, may be quite different, or they may vanish.", "r²SCAN puts the filled 5f levels of neptunium too high and the empty ones too low, so the real gap may be much wider than r²SCAN's, as it was by 1.5 to 2 eV in our tests of three dioxides.", "With spin–orbit coupling a gap in r²SCAN+rVV10 is usually too narrow, so it needn't be nearer the real one than the gap without.", "r²SCAN+rVV10 can choose the wrong magnetic order, or give one to a crystal that really has none."], "caution": "Some of these results are doubtful; see the notes after them.", "values": {"refractive_index_at_long_wavelengths": 1.84, "electronic_permittivity": 3.37, "refractive_index_at_589_nm": 1.88, "refractive_index_at_589_nm_by_polarisation": {"along a": 1.82, "along b": 1.92, "along c": 1.89}, "birefringence_at_long_wavelengths": 0.078, "birefringence_at_589_nm": 0.095, "abbe_number": 28, "onset_of_direct_absorption_at_1_per_μm_eV": 4.03, "onset_above_band_gap_eV": 0.53, "onset_of_direct_absorption_at_10_per_μm_eV": 4.3, "direct_absorption_at_589_nm_per_μm": 0, "efficiency_of_an_ideal_solar_cell_0.5_μm_thick_by_direct_absorption_percent": 0.5}, "structure": {"cell": {"a": 7.74, "b": 8.741, "c": 11.086}, "sites": [["Li", "4c", 0.25, 0.25, 0.25], ["Np", "4a", 0, 0, 0], ["Br", "8h", 0, 0.0345, 0.2556], ["Br", "8i", 0.2511, 0.25, 0.9942]], "relaxed_in": "r²SCAN+rVV10", "starting_structure": "a calculated one from the Alexandria database"}, "ground_state": {"method": "r²SCAN+rVV10", "program": "dft", "energy_above_hull_meV_per_atom": 69, "magnetic_order": "antiferromagnetic", "kind_of_order_is_decided_in_this_method": false}, "notes_on_the_results": {"notes": ["Every transition is moved up by 1.62 eV, which makes the least direct gap 3.51 eV, as in HSE06. That is also its band gap.", "The transition across r²SCAN+rVV10's least direct gap is forbidden or nearly so: its Kane energy 2|p|²/m is under 0.01 eV. No transition at that point up to 3.0 eV higher has a mean Kane energy of 1 eV.", "Direct absorption that is under 1 per μm, but can still matter in a thick piece, begins at the least direct gap of 3.51 eV.", "Some polarisation reaches 1 per μm at 3.66 eV, and at 4.30 eV all of them do, a spread of 0.64 eV. By axis, it is first reached at 4.24 eV along a, 3.70 eV along b and 3.66 eV along c. In between, the strongest absorption falls back to 0.65 per μm, at 3.95 eV.", "Up to 11 eV, the mean ε₂, smoothed by 0.1 eV, has peaks of 1.2 at 4.4 eV, 1.3 at 5.0 eV, 4.1 at 7.8 eV and 5.4 at 10.1 eV.", "The order of its spins splits polarisations that the given structure makes alike, so the spread of the onsets is unsure, and the birefringence may owe something to that order.", "The remaining notes are on the crystal's structure and ground state.", "Its orders lie further apart than couplings of spins could put them, mostly by their fillings of the 5f orbitals, so the order is in doubt."]}, "run_times": {"this_property": ["HSE06 single point with band energies, 2 runs (24 atoms, 15 k-points, bands at 6 k-points, spin-polarised): 12 to 15 min each on 32 vCPUs (Intel Xeon).", "PBEsol+U single point, 2 runs (24 atoms, 4 k-points, spin-polarised): 20 s to 2.4 min each on 4 vCPUs (Intel Xeon).", "PBEsol+U search for the lowest filling of the orbitals (24 atoms, 4 k-points, spin-polarised, light settings): 72 s on 4 vCPUs (Intel Xeon).", "r²SCAN+rVV10 single point with independent-particle optics, 2 runs (24 atoms, 64 k-points, spin-polarised): 4.1 min (1 k-point for the optics, 94 empty bands) and 32 min (178 empty bands, k·p interpolation between the k-points) on 16 vCPUs.", "Together these used 24 vCPU-hours."]}}